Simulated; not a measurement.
{"formula": "Ac2HfO2N2", "space_group": "I4/mmm", "property": "refractive index and optical absorption", "method": {"name": "r²SCAN by independent particles, moved to HSE06's gap, without excitons, local fields, phonons or spin–orbit coupling", "program": "dft", "known_error": "In our tests on 54 crystals with direct gaps over 1.2 eV, it missed the refractive index measured below the gap by 3% on average, while Abbe numbers were about a quarter too high, and absorption near the edge was often only half the measured."}, "notes": ["The onsets share the error of HSE06's gap. In our tests on 150 semiconductors to which it gave 1 to 4 eV, HSE06 missed the measured gap by 0.3 eV on average, and was up to about 1 eV too narrow in ionic ones.", "Coordinates of k are in the reciprocal axes of the conventional cell.", "The remaining notes are on the crystal's structure and ground state.", "The gap in r²SCAN is typically 20 to 30% too narrow, by our tests.", "With spin–orbit coupling a gap in r²SCAN is usually too narrow, so it needn't be nearer the real one than the gap without."], "caution": "Some of these results are doubtful; see the notes after them.", "values": {"refractive_index_at_long_wavelengths": 2.4, "electronic_permittivity": 5.78, "refractive_index_at_589_nm": 2.58, "refractive_index_at_589_nm_by_polarisation": {"across c": 2.66, "along c": 2.41}, "birefringence_at_long_wavelengths": 0.112, "birefringence_at_589_nm": 0.25, "abbe_number": null, "onset_of_direct_absorption_at_1_per_μm_eV": 2.34, "onset_above_band_gap_eV": 0.17, "onset_of_direct_absorption_at_10_per_μm_eV": 4.39, "direct_absorption_at_589_nm_per_μm": 0, "efficiency_of_an_ideal_solar_cell_0.5_μm_thick_by_direct_absorption_percent": 14.4}, "structure": {"cell": {"a": 4.254, "c": 12.798}, "sites": [["Ac", "4e", 0, 0, 0.3641], ["Hf", "2a", 0, 0, 0], ["O", "4e", 0, 0, 0.1713], ["N", "4c", 0, 0.5, 0]], "relaxed_in": "r²SCAN", "starting_structure": "a calculated one from the Alexandria database"}, "ground_state": {"method": "r²SCAN", "program": "dft", "energy_above_hull_meV_per_atom": 21, "magnetic_order": "none"}, "notes_on_the_results": {"notes": ["Every transition is moved up by 0.76 eV, which makes the least direct gap 2.17 eV, as in HSE06. That is also its band gap.", "The transition across r²SCAN's least direct gap, at the zone-boundary point k = (0, 0, 1), is weak: its Kane energy 2|p|²/m is 0.04 eV, as a mean over polarisations (0.06 across c and 0.00 along c). That is summed over the 2 transitions within about 0.03 eV of the lowest. The first transition at that point whose mean Kane energy is 1 eV or more lies 0.20 eV higher.", "Some polarisation reaches 1 per μm at 2.34 eV, and at 3.66 eV all of them do, a spread of 1.32 eV. By axis, it is first reached at 2.34 eV across c and 3.66 eV along c.", "Up to 9 eV, the mean ε₂, smoothed by 0.1 eV, has peaks of 1.3 at 2.6 eV, 7.0 at 5.4 eV and 8.2 at 7.6 eV.", "The mean index rises by 0.0581 from 656 to 486 nm, for an Abbe number of 27.2, which doesn't count, since the crystal absorbs at or near those wavelengths.", "Sunlight (AM1.5G) offers 11.2 mA/cm² above the band gap of 2.17 eV, of which a film 500 nm thick on a mirror, with no reflection at its front, absorbs 8.4. With only the radiative loss of a perfect absorber with that gap, a film's efficiency would be 14.4%.", "Spin–orbit coupling, which is left out, narrows the least direct gap by 0.20 eV, and may move the onsets by as much. The absorption at 589 nm could then be much stronger."]}, "run_times": {"this_property": ["HSE06 single point with band energies (7 atoms, 147 k-points, bands at 1 k-point): 14 s on 16 vCPUs (Intel Xeon).", "r²SCAN single point with independent-particle optics, 2 runs (7 atoms, 147 k-points): 11 s (1 k-point for the optics, 40 empty bands) and 94 s (54 empty bands, k·p interpolation between the k-points) on 4 vCPUs (Intel Xeon).", "Together these used 11 vCPU-minutes."]}}